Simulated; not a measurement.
{"formula": "Rh3InPbS2", "space_group": "R-3m", "property": "band gap", "method": {"name": "HSE06, without phonons or spin–orbit coupling, but for the values that name the coupling", "program": "dft", "known_error": "In our tests HSE06 closed several narrow gaps, of up to 0.3 eV, and an optical one of 0.75 eV. A zero can also be false where the real crystal has a lower symmetry."}, "notes": ["The calculation keeps the crystal's symmetry, so it could miss a gap that needs orbitals or charges to order, or atoms to pair."], "caution": "The crystal's structure or ground state is in some doubt; see the notes after the results.", "values": {"band_gap_eV": 0.0, "band_gap_with_spin_orbit_eV": 0.0}, "structure": {"cell": {"a": 5.683, "c": 13.796}, "sites": [["Rh", "9d", 0.5, 0, 0.5], ["In", "3b", 0, 0, 0.5], ["Pb", "3a", 0, 0, 0], ["S", "6c", 0, 0, 0.2829]], "relaxed_in": "r²SCAN", "starting_structure": "a calculated one from the Materials Project"}, "ground_state": {"method": "r²SCAN", "program": "dft", "energy_above_hull_meV_per_atom": 23, "band_gap_eV": 0.0, "band_gap_with_spin_orbit_eV": 0.0, "magnetic_order": "none"}, "notes_on_the_results": {"notes": ["When HSE06 is made self-consistent with spin–orbit coupling, there is still no gap.", "The remaining notes are on the crystal's structure and ground state.", "The crystal lies 23 meV per atom above another structure of this formula, one from our own calculations in space group R-3m too but with its atoms arranged differently."]}, "run_times": {"this_property": ["HSE06 single point with band energies (7 atoms, 5×5×5 k-mesh, bands at 6 k-points): 70 s on 16 vCPUs (AMD EPYC).", "HSE06 single point (7 atoms, 5×5×5 k-mesh): 21 s on 16 vCPUs (AMD EPYC).", "r²SCAN+SOC single point with band energies (7 atoms, 6×6×6 k-mesh, with a search for the band edges over many further k-points): 8 s on 16 vCPUs (AMD EPYC).", "HSE06+SOC single point with band energies (7 atoms, 5×5×5 k-mesh, bands at 3 k-points): 3.7 min on 16 vCPUs (AMD EPYC).", "Together these used 86 vCPU-minutes."]}}